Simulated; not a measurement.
{"formula": "MnNb2S6", "space_group": "C2/m", "property": "band gap", "method": {"name": "HSE06, without phonons or spin–orbit coupling", "program": "dft", "known_error": "In our tests on 44 magnetic insulators of 3d metals, HSE06 missed the measured gap, mostly an edge of absorption, by 0.7 eV on average, and was usually too wide."}, "notes": ["Whether the gap is direct is judged in the zone of the magnetic cell, which is twice as large as the crystal's primitive cell and folds its bands.", "HSE06 can hold up moments and open a false gap in a compound that is really a metal, as many with one d electron or a mixed valence are.", "The remaining notes are on the crystal's structure and ground state.", "r²SCAN+rVV10 can choose the wrong magnetic order, or give one to a crystal that really has none."], "caution": "The crystal's structure or ground state is in some doubt; see the notes after the results.", "values": {"band_gap_eV": 0.1, "gap_type": "indirect", "least_direct_gap_eV": 0.45}, "structure": {"cell": {"a": 12.068, "b": 3.291, "c": 9.931, "beta": 117.37}, "sites": [["Mn", "2a", 0, 0, 0], ["Nb", "4i", 0.3208, 0, 0.7106], ["S", "4i", 0.0063, 0, 0.2331], ["S", "4i", 0.2121, 0, 0.1227], ["S", "4i", 0.3367, 0, 0.458]], "relaxed_in": "r²SCAN+rVV10", "starting_structure": "a calculated one from the Alexandria database"}, "ground_state": {"method": "r²SCAN+rVV10", "program": "dft", "energy_above_hull_meV_per_atom": 77, "band_gap_eV": 0.14, "magnetic_order": "antiferromagnetic"}, "notes_on_the_results": {"notes": ["The remaining notes are on the crystal's structure and ground state.", "Calculated moments can open a gap as narrow as this crystal's in one that is really a metal, as r²SCAN's do in TaSe₂, though a real gap may also be wider."]}, "run_times": {"this_property": ["HSE06 single point with band energies, 3 runs (18 atoms, 24 k-points, spin-polarised): from 67 s (bands at 14 k-points) to 93 s (bands at 15 k-points) on 16 vCPUs (AMD EPYC), summing to 4.0 min.", "PBEsol+U single point, 2 runs (18 atoms, 8 k-points, spin-polarised): 9 to 21 s each on 4 vCPUs (AMD EPYC).", "PBEsol+U search for the lowest filling of the orbitals (18 atoms, 8 k-points, spin-polarised, light settings): 2.1 min on 4 vCPUs (AMD EPYC).", "HSE06 single point with band energies (18 atoms, 24 k-points, bands at 5 k-points, spin-polarised): 13 min on 16 vCPUs (AMD EPYC).", "Together these used 4.6 vCPU-hours."]}}